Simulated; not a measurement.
{"formula": "Sc2Ti2GeSi", "space_group": "P4mm", "property": "magnetic ground state among collinear orders", "method": {"name": "r²SCAN", "program": "dft", "known_error": "On metals with no moment on V to Ni or in an f shell in our tests, it told rightly whether a magnet has a net moment or is an antiferromagnet in 4 of 7, gave moments to 7 of 18 that have no magnetic order, and made weak magnets' moments several times too large. Its competing phases and elements may have used any of our builds. Put on one zero, their energies agreed within 0.13 meV per atom in nine of ten, but about one magnetic run in fifty ended in another state."}, "notes": ["The moments are spins alone, and a site's is that within a sphere whose radius is about 0.4 of its atom's shortest bond.", "A label such as Sc1 counts that element's sites, in the structure's order.", "r²SCAN can give a metal moments that are too large, or that the real one lacks, and can choose the wrong order."], "caution": "Some of these results are doubtful; see the notes after them.", "values": {"magnetic_order": "antiferromagnetic", "kind_of_order_is_decided_in_this_method": true, "net_moment_μB_per_formula_unit": 0.0, "site_moments_μB": {"Sc1": [0.2, -0.2], "Sc2": [0.1, -0.1], "Ti": [0.67, -0.67], "Ge": [0.04, -0.04]}, "list_of_orders": [{"order": "the ground state's order (spins opposed in none of the Ti–Ti pairs at 2.75 Å, none at 3.89 Å and all at 7.28 Å)", "energy_meV_per_magnetic_atom": -6.3}, {"order": "spins opposed in none of the Ti–Ti pairs at 2.75 Å, none at 3.89 Å and half at 7.28 Å", "energy_meV_per_magnetic_atom": -2.3}, {"order": "parallel spins", "energy_meV_per_magnetic_atom": 0}, {"order": "spins opposed in half of the Ti–Ti pairs at 2.75 Å, half at 3.89 Å and all at 7.28 Å", "energy_meV_per_magnetic_atom": 5.8}]}, "structure": {"cell": {"a": 3.895, "c": 7.277}, "sites": [["Sc", "1a", 0, 0, 0], ["Sc", "1b", 0.5, 0.5, 0.3059], ["Ti", "2c", 0.5, 0, 0.6576], ["Ge", "1a", 0, 0, 0.3937], ["Si", "1b", 0.5, 0.5, 0.9122]], "relaxed_in": "r²SCAN", "starting_structure": "a calculated one from the Open Quantum Materials Database"}, "ground_state": {"method": "r²SCAN", "program": "dft", "energy_above_hull_meV_per_atom": 0}, "notes_on_the_results": {"notes": ["By their coarse meshes of k-points, the list's energies can be several meV off.", "Spins are parallel out to 6.16 Å, and opposed in all of the Ti–Ti pairs at 7.28 Å and in 2/3 at 7.78 Å. The spins form alternating (001) layers, 7.3 Å apart.", "This is the lowest state found from 11 collinear starts. The list's distances and energies, per Ti, are from rougher runs with fewer k-points, on the structure relaxed from parallel spins. With the full k-points, and relaxed only where that promised a gain, this state lies 6.0 meV per Ti below parallel spins. Relaxing this order promised next to no gain, so its structure is the one to which the parallel start relaxed. The list leaves out further states, from +9.7 up."]}}